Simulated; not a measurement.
{"formula": "MnNiRh6", "space_group": "P4/mmm", "property": "altermagnetism and spin splitting", "method": {"name": "r²SCAN", "program": "dft", "known_error": "Its classing of a given order agreed with a second analysis for all 137 antiferromagnets in our tests, so it is as sure as the calculated order and structure."}, "notes": ["In the calculated order, spins are opposed in all of the Mn–Mn pairs at 3.77 Å and in all of the Ni–Ni pairs at 3.77 Å. The real crystal's pattern can be another.", "The remaining notes are on the crystal's structure and ground state.", "r²SCAN can give a metal moments that are too large, or that the real one lacks, and can choose the wrong order."], "structure": {"cell": {"a": 5.334, "c": 3.765}, "sites": [["Mn", "1a", 0, 0, 0], ["Ni", "1c", 0.5, 0.5, 0], ["Rh", "2f", 0, 0.5, 0], ["Rh", "4k", 0.2528, 0.2528, 0.5]], "relaxed_in": "r²SCAN", "starting_structure": "a calculated one from the Alexandria database"}, "values": {"is_altermagnet": false, "largest_spin_moment_within_a_sphere_μB": 3.66}, "ground_state": {"method": "r²SCAN", "program": "dft", "energy_above_hull_meV_per_atom": 36, "magnetic_order": "antiferromagnetic"}, "notes_on_the_results": {"notes": ["It isn't an altermagnet, since a translation takes one spin's atoms to the other's, which makes the two spins' bands the same at every k-point. None of the orders that were searched is one."]}}